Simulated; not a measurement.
{"formula": "C13H19NO5", "space_group": "P2_1", "property": "orbital make-up of the electronic states", "method": {"name": "r²SCAN+rVV10, with Löwdin's projections of the states", "program": "our DFT code", "known_error": "In our tests on 61 crystals, our DFT code and VASP agreed within 0.05 eV on a centre and 1 point on a share nine times in ten, but another choice of orbitals often changes a share by 10 to 60% of itself, and typically moves a centre by 0.1 eV, or by 0.3 for an early metal's d and 0.7 for a metal's p."}, "notes": ["Our DFT code projects the states on free atoms' orbitals, made orthogonal by Löwdin's method, and our own script averages over energy, so counts and shares are approximate.", "A shell's centre is the mean energy of the middle 80% of its filled states, over all its element's atoms, and its marks are the means around their 10% and 90% points. Its count includes its share of the bonds, so a formally empty shell has one too.", "Energies are from the valence-band top, and states are counted down to −12 eV. A shell may have gaps between its marks, so its centre is a mean and needn't be a level. Weight in a distant band can pull a mark far out, and the centre too.", "The shares of the highest filled and the lowest empty state are means over any states that are degenerate with them. Those within 0.3 eV can differ, since a flatter band nearby can outweigh that state.", "The rest of the states lies in shells that aren't named, such as most elements' outer s, or in no orbital, as between the atoms.", "The remaining notes are on the crystal's structure and ground state.", "In a crystal of molecules, the gap in r²SCAN+rVV10 was typically 35 to 45% narrower than by G₀W₀ in our tests."], "caution": "Some of these results are doubtful; see the notes after them.", "structure": {"cell": {"a": 5.403, "b": 8.254, "c": 14.427, "beta": 95.42}, "sites": [["C", "2a", 0.0347, 0, 0.131], ["C", "2a", 0.0237, 0.3125, 0.6189], ["C", "2a", 0.0768, 0.8977, 0.0471], ["C", "2a", 0.0806, 0.7214, 0.3321], ["C", "2a", 0.0935, 0.5898, 0.6651], ["C", "2a", 0.113, 0.4671, 0.5856], ["C", "2a", 0.1533, 0.0842, 0.2891], ["C", "2a", 0.1275, 0.4137, 0.0319], ["C", "2a", 0.214, 0.6736, 0.2539], ["C", "2a", 0.2338, 0.8584, 0.6904], ["C", "2a", 0.3416, 0.8308, 0.2241], ["C", "2a", 0.3302, 0.2903, 0.0278], ["C", "2a", 0.408, 0.3602, 0.4918], ["H", "2a", -0.0042, 0.5087, 0.5235], ["H", "2a", 0.0528, 0.4013, 0.0991], ["H", "2a", 0.1038, 0.7709, 0.0658], ["H", "2a", 0.0837, 0.6279, 0.1972], ["H", "2a", 0.1307, 0.8715, 0.7518], ["H", "2a", 0.1789, 0.2051, 0.2606], ["H", "2a", 0.2176, 0.5325, 0.031], ["H", "2a", 0.2518, 0.9405, 0.0233], ["H", "2a", 0.2485, 0.5656, 0.718], ["H", "2a", 0.2366, 0.9746, 0.6546], ["H", "2a", 0.3075, 0.0594, 0.3415], ["H", "2a", 0.3094, 0.4038, 0.4266], ["H", "2a", 0.3551, 0.5803, 0.2702], ["H", "2a", 0.3445, 0.2367, 0.5048], ["H", "2a", 0.4309, 0.8099, 0.1605], ["H", "2a", 0.3818, 0.7092, 0.8976], ["H", "2a", 0.4236, 0.8208, 0.7142], ["H", "2a", 0.3926, 0.857, 0.5132], ["H", "2a", 0.4848, 0.8629, 0.2792], ["O", "2a", 0.1077, 0.6185, 0.8759], ["O", "2a", 0.1202, 0.7453, 0.6258], ["O", "2a", 0.3613, 0.2069, 0.9602], ["O", "2a", 0.3652, 0.4646, 0.5668], ["O", "2a", 0.4761, 0.2838, 0.1073], ["N", "2a", 0.1692, 0.9681, 0.2124]], "relaxed_in": "r²SCAN+rVV10", "starting_structure": "a measured one from the Crystallography Open Database"}, "values": {"filled_shells": {"C 2p": {"electrons_per_atom": 2.7, "centre_eV": -4.94, "lower_mark_eV": -8.5, "upper_mark_eV": -1.3}, "H 1s": {"electrons_per_atom": 0.7, "centre_eV": -5.23, "lower_mark_eV": -10.2, "upper_mark_eV": -1.8}, "O 2p": {"electrons_per_atom": 4.5, "centre_eV": -3.53, "lower_mark_eV": -7.7, "upper_mark_eV": -0.6}, "N 2p": {"electrons_per_atom": 3.4, "centre_eV": -4.8, "lower_mark_eV": -10.4, "upper_mark_eV": -0.4}}, "shares_within_0.3_eV_of_the_valence_band_top_percent": {"O 2p": 46, "C 2p": 25, "N 2p": 17, "H 1s": 10, "the rest": 3}, "shares_within_0.3_eV_of_the_conduction_band_bottom_percent": {"C 2p": 53, "O 2p": 22, "H 1s": 11, "N 2p": 5, "the rest": 10}, "shares_of_the_highest_filled_state_percent": {"O 2p": 45, "C 2p": 30, "N 2p": 12, "H 1s": 10, "the rest": 2}, "shares_of_the_lowest_empty_state_percent": {"C 2p": 49, "O 2p": 25, "H 1s": 12, "N 2p": 5, "the rest": 9}}, "ground_state": {"method": "r²SCAN+rVV10", "program": "our DFT code", "energy_above_hull_meV_per_atom": 239, "magnetic_order": "none"}, "notes_on_the_results": {"notes": ["What a shell has below the lowest energy that is counted, as in the 2s bands of N, O and F, is left out, so its count can be short. That limit may run through a band here, so the marks and centres of H 1s and N 2p may depend on it.", "The remaining notes are on the crystal's structure and ground state.", "Its volume ends 6% smaller than in the measured structure from which it began. The calculation leaves out thermal and zero-point expansion."]}, "run_times": {"this_property": ["Our DFT code, r²SCAN+rVV10 single point with density of states (76 atoms, 45 k-points, 308-point k-mesh for the density of states): 4.9 min on 16 vCPUs (Intel Xeon)."]}}